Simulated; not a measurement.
{"molecule": "GeH3(SH)", "what": "The cross section and rate for the ionisation of (sulfanyl)germane by electrons, with its polarisability, in the gas", "formula": "H4GeS", "ligands": {"SH": "sulfanyl"}, "about": "Each species is calculated as one molecule in vacuum, in its lowest form found. Molecules are chosen to fill series, and some have never been made.", "series": ["The ions of MH3(SH), in the gas", "The ions of GeH3X, in the gas", "The ions of GeH₄₋ₙ(SH)ₙ, in the gas"], "method": {"structure": "The lowest form found of the neutral, a singlet, from starts that the learned potential OrbMol-v2 proposed. It was relaxed in ωB97X-D3(BJ), in PySCF.", "cross_section": "The binary-encounter-Bethe (BEB) model of Kim and Rudd (Phys. Rev. A 50, 3954), a formula with no fitted constant, on the binding and kinetic energies of Hartree–Fock orbitals from PySCF 2.15.1. Those are in def2-TZVP. The level with the largest share (95%) of the orbital that ωB97X-D3(BJ)'s ion lacks is moved to ωB97M-V's vertical ionisation energy, as is any that lies above that, and the others keep Hartree–Fock's energies, which are often too deep. The rates depend strongly on those levels, so they're rougher than the peak. It's the total over all the ions that a collision gives, but leaves out excitation followed by autoionisation. Orbitals of like energies are listed together. Atoms beyond Ne have that basis uncontracted, and SBKJC core potentials, after Huo and Kim (Chem. Phys. Lett. 319, 576). Ionisation from those cores is left out.", "on_G₀W₀'s_levels": "The same sum, on ωB97X-D3(BJ)'s orbitals in that basis, with their binding energies from PySCF's G₀W₀ (density-fitted, by analytic continuation), and with no level moved. Each estimates a band of the photoelectron spectrum, without spin–orbit coupling, though beyond about 20 eV a real band often breaks up into satellites. Levels that DFT puts deeper than 40 eV only keep DFT's energies, and are marked so. A level's make-up is Löwdin's, in the free atoms' orbitals.", "dipole_and_polarisability": "ωB97M-V without its VV10 term, in PySCF, with all electrons in x2c-TZVPPall and diffuse functions. The polarisability is the electronic part alone, from the dipole in small static fields."}, "checks_against_measurements": ["On 13 measured peak cross sections of main-group molecules (etchants, CO2 and halides of Si, Ga, Ge and Sn), BEB on Hartree–Fock's levels is off by a mean of 1.54 Å² (20.6%), and it misses the limits that were set beforehand (20% in values, 50% in their differences, and 85% of those with the right sign). Its mean signed error is -9.8%, and its largest is 3.71 Å². Its differences between related molecules are 38% off, and 10 of the 11 that are clearly not zero have the right sign. On those 13, BEB on G₀W₀'s levels is off by 22.7%, and misses the limits too. On 7 more (alcohols, oxides of nitrogen and C2H2), which are too few to judge, the two are off by 12.5% and 20.6%, or 16.1% and 19.5% with a rough value for SiMe4.", "The rates, and the cross sections away from the peak, aren't checked.", "On 240 measured photoelectron bands up to 20 eV, of 50 small closed-shell molecules with no metal (matched in order), G₀W₀ is off by a mean of 0.24 eV (1.6%) and at most 1.0 eV, which passes the limit of 3% that was set beforehand. On 58 measured first bands of closed shells, many with heavy atoms, G₀W₀ is off by a mean of 0.15 eV (1.3%) and at most 0.5 eV, which passes the limit of 3% that was set beforehand. Radicals' aren't checked.", "On 16 measured polarisabilities (of hydrides, halides, three metallocenes and OsO4), ωB97M-V is off by a mean of 0.31 Å³ (3.6%), which passes the limit of 6% that was set beforehand, as do its trends. It had no case like this one, so this counts as unchecked."], "vertical_ionisation_energy_eV": {"ωB97M-V": 9.69, "PBE0-D3(BJ)": 9.57, "r²SCAN-D4": 9.52, "B2GP-PLYP-D3(BJ)": 9.63, "CCSD(T)": 9.74}, "Hartree–Fock_orbitals_[binding_eV,kinetic_eV,electrons]": [[10.1, 18.1, 2, "moved to the ionisation energy"], [11.9, 17.3, 2], [13.0, 15.1, 2], [13.4, 13.4, 2], [15.0, 16.8, 2], [20.0, 10.4, 2], [26.3, 11.0, 2]], "BEB_cross_section_Å²": {"10 eV": 0.0591, "12 eV": 0.465, "15 eV": 1.68, "20 eV": 3.93, "30 eV": 6.75, "50 eV": 8.53, "70 eV": 8.57, "100 eV": 7.95, "200 eV": 5.87, "500 eV": 3.25, "1000 eV": 1.92}, "its_peak": {"eV": 60, "Å²": 8.65}, "BEB_rate_coefficient_for_Maxwellian_electrons_m³_per_s": {"kT = 2 eV": {"value": 2.8e-16, "with_the_methods'_highest_and_lowest_ionisation_energies": [2.7e-16, 3e-16]}, "kT = 3 eV": {"value": 2.2e-15, "with_the_methods'_highest_and_lowest_ionisation_energies": [2.2e-15, 2.3e-15]}, "kT = 5 eV": {"value": 1.4e-14, "with_the_methods'_highest_and_lowest_ionisation_energies": [1.4e-14, 1.4e-14]}, "kT = 10 eV": {"value": 6.8e-14, "with_the_methods'_highest_and_lowest_ionisation_energies": [6.8e-14, 7e-14]}}, "on_G₀W₀'s_levels": {"G₀W₀_levels_[binding_eV,kinetic_eV,electrons,make-up]": [[9.8, 18.4, 2, "90% S 3p"], [11.6, 17.4, 2, "66% S 3p"], [12.6, 15.3, 2, "54% H 1s, 34% Ge 4p"], [12.9, 13.5, 2, "50% H 1s, 40% Ge 4p"], [14.4, 16.8, 2, "47% S 3p, 29% H 1s"], [18.6, 10.6, 2, "45% Ge 4s, 38% H 1s"], [22.8, 10.9, 2, "65% S 3s"]], "BEB_cross_section_Å²": {"10 eV": 0.0267, "12 eV": 0.451, "15 eV": 1.85, "20 eV": 4.25, "30 eV": 7.27, "50 eV": 9.07, "70 eV": 9.08, "100 eV": 8.39, "200 eV": 6.16, "500 eV": 3.39, "1000 eV": 2.0}, "its_peak": {"eV": 59, "Å²": 9.17}, "BEB_rate_coefficient_for_Maxwellian_electrons_m³_per_s": {"kT = 2 eV": 2.9e-16, "kT = 3 eV": 2.4e-15, "kT = 5 eV": 1.5e-14, "kT = 10 eV": 7.3e-14}, "agreement": "Its first level, at 9.85 eV, is 2% above ωB97M-V's vertical ionisation energy. Its peak is 6% above that on Hartree–Fock's levels, and its rate at kT = 3 eV is 6% above theirs."}, "in_ωB97M-V": {"dipole_moment_D": 1.27, "mean_polarisability_Å³": 8.24}, "atoms_in_ωB97X-D3(BJ)_Å": "Ge 0.000 0.000 0.000; H 0.927 -0.342 -1.171; H -1.106 0.955 -0.449; H -0.599 -1.285 0.582; S 1.116 1.102 1.566; H 1.998 0.119 1.788", "run_times": ["ωB97X-D3(BJ) relaxations of a neutral species, with its vibrations, and its single points in four functionals and with spin–orbit coupling, and its ions at that structure, its Hartree–Fock orbitals and its dipole in small fields, in PySCF (6 atoms): 248 s on 4 vCPUs (AMD EPYC).", "ωB97X-D3(BJ) single points of a neutral and its cation, with the neutral's Hartree–Fock orbitals and G0W0 levels, in PySCF (6 atoms): 25 s on 4 vCPUs (Intel Xeon)."]}